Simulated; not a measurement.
{"series": "A film of tetragonal (P4mm) BaTiO₃ (001), 17 cation planes thick, ending in BaO, at −3% strain, between two like electrodes", "what_changes": "both electrodes", "about": "These values are gathered from the members' own records, and the series may have further members that aren't given here. A pair of members is compared in the methods that have both. The methods disagree on it if two put it in opposite orders, each by more than any stated margin, and it's otherwise too close to tell if one is within that margin. Signs are counted likewise. A percentage is null where the mean size is within the margin. Agreement between methods doesn't show that they're right.", "quantities": [{"quantity": "the electron barrier at the top electrode, with the polarisation pointing towards it, with HSE06's band edges, in eV", "methods_and_checks": ["Each is a shorted, periodic stack at 0 K, relaxed in r²SCAN+rVV10 in VASP from one domain, with interfaces that the learned potential PET-MAD proposed. The other methods are single points on that structure. The electrodes are strained onto the film, by amounts and in cells that can differ between members. An alloy is one ordered arrangement. A stack with an electrode of pure Fe, Co or Ni has collinear spin, and any other has no spin, even if it's magnetic. A barrier is the distance from the Fermi level to the film's band edge, extrapolated to its outermost cations along the straight line of the electrostatic potential at its middle's atoms, whose slope is the field. In a polar (001) fluorite that line is fitted with a tail from each face, which falls to 31% a plane, so its field is the one that the middle would have without the faces' distortions. The values with HSE06's edges are r²SCAN+rVV10's, moved by HSE06's shift of the edge in the film's bulk, so for one bulk their changes are r²SCAN+rVV10's own. These ideal interfaces miss our marks against measured ones, which are rough, oxidised and full of defects. Our 52 barriers with HSE06's edges are a mean of 0.6 eV (28%) off, counting three that we couldn't calculate as wholly wrong, and their changes between electrodes 0.47 eV (94%), with 71% of signs right. In GaN the Fermi level always came out too near the valence band, by up to 1.2 eV. In our own tests, HSE06 in the whole stack differed from its edges alone by a mean of 0.15 eV, and by up to 0.7 (25%). An electrode twice as thick moved two stacks' barriers by up to 0.07 eV (3%), and Quantum ESPRESSO matched VASP's PBEsol barriers to a mean of 0.01 eV (under 1%). Faces of nearly the same energy can have very different barriers, and the search can miss a lower one. Between HfO₂, Hf₀.₅Zr₀.₅O₂ and ZrO₂ on one electrode, beyond the usual shift between those films, 30% of the barriers differed by over 0.25 eV (14% of their mean), and the worst by 2.5 eV, which can reverse the change on switching. So such a difference may come from the face that was found, and not from the film or electrode."], "members": [{"member": "Pt(001)", "note": "Its cell has 15 Å², with an electrode strained by up to 2%.", "HSE06's edges on r²SCAN+rVV10's line-up": 1.22}, {"member": "RuO₂-ended SrRuO₃(001)", "note": "Its cell has 15 Å², with an electrode strained by up to 2%. It has doubts on the k-mesh, spin and carriers that may spill into the film in r²SCAN+rVV10.", "HSE06's edges on r²SCAN+rVV10's line-up": 0.29}]}, {"quantity": "the electron barrier at the top electrode, with the polarisation pointing towards it, in eV", "methods_and_checks": ["Each is a shorted, periodic stack at 0 K, relaxed in r²SCAN+rVV10 in VASP from one domain, with interfaces that the learned potential PET-MAD proposed. The other methods are single points on that structure. The electrodes are strained onto the film, by amounts and in cells that can differ between members. An alloy is one ordered arrangement. A stack with an electrode of pure Fe, Co or Ni has collinear spin, and any other has no spin, even if it's magnetic. A barrier is the distance from the Fermi level to the film's band edge, extrapolated to its outermost cations along the straight line of the electrostatic potential at its middle's atoms, whose slope is the field. In a polar (001) fluorite that line is fitted with a tail from each face, which falls to 31% a plane, so its field is the one that the middle would have without the faces' distortions. These ideal interfaces miss our marks against measured ones, which are rough, oxidised and full of defects. Our 52 barriers with HSE06's edges are a mean of 0.6 eV (28%) off, counting three that we couldn't calculate as wholly wrong, and their changes between electrodes 0.47 eV (94%), with 71% of signs right. In GaN the Fermi level always came out too near the valence band, by up to 1.2 eV. In our own tests, HSE06 in the whole stack differed from its edges alone by a mean of 0.15 eV, and by up to 0.7 (25%). An electrode twice as thick moved two stacks' barriers by up to 0.07 eV (3%), and Quantum ESPRESSO matched VASP's PBEsol barriers to a mean of 0.01 eV (under 1%). Faces of nearly the same energy can have very different barriers, and the search can miss a lower one. Between HfO₂, Hf₀.₅Zr₀.₅O₂ and ZrO₂ on one electrode, beyond the usual shift between those films, 30% of the barriers differed by over 0.25 eV (14% of their mean), and the worst by 2.5 eV, which can reverse the change on switching. So such a difference may come from the face that was found, and not from the film or electrode."], "members": [{"member": "Pt(001)", "note": "Its cell has 15 Å², with an electrode strained by up to 2%.", "r²SCAN+rVV10": 0.81, "PBEsol": 0.65, "LDA": 0.55, "RPBE": 0.67, "TASK": 0.96}, {"member": "RuO₂-ended SrRuO₃(001)", "note": "Its cell has 15 Å², with an electrode strained by up to 2%. It has doubts on the k-mesh, spin and carriers that may spill into the film in r²SCAN+rVV10.", "r²SCAN+rVV10": -0.12, "PBEsol": -0.28, "LDA": -0.31, "RPBE": -0.24, "TASK": -0.04}], "agreement": {"margin": 0.05, "all methods": {"on_each_member's_sign": {"agree": 1, "disagree": 0, "too_close_to_tell": 1}, "on_each_pair's_order": {"agree": 1, "disagree": 0}}, "PBEsol against r²SCAN+rVV10": {"on_each_member's_sign": {"agree": 2, "disagree": 0}, "on_each_pair's_order": {"agree": 1, "disagree": 0}, "mean_difference": -0.16, "mean_absolute_difference_as_percent_of_the_mean_size": 34.4, "mean_absolute_difference_in_changes_between_members_as_percent_of_their_mean_size": 0.0}, "LDA against r²SCAN+rVV10": {"on_each_member's_sign": {"agree": 2, "disagree": 0}, "on_each_pair's_order": {"agree": 1, "disagree": 0}, "mean_difference": -0.225, "mean_absolute_difference_as_percent_of_the_mean_size": 48.4, "mean_absolute_difference_in_changes_between_members_as_percent_of_their_mean_size": 7.5}, "RPBE against r²SCAN+rVV10": {"on_each_member's_sign": {"agree": 2, "disagree": 0}, "on_each_pair's_order": {"agree": 1, "disagree": 0}, "mean_difference": -0.13, "mean_absolute_difference_as_percent_of_the_mean_size": 28.0, "mean_absolute_difference_in_changes_between_members_as_percent_of_their_mean_size": 2.2}, "TASK against r²SCAN+rVV10": {"on_each_member's_sign": {"agree": 1, "disagree": 0, "too_close_to_tell": 1}, "on_each_pair's_order": {"agree": 1, "disagree": 0}, "mean_difference": 0.115, "mean_absolute_difference_as_percent_of_the_mean_size": 24.7, "mean_absolute_difference_in_changes_between_members_as_percent_of_their_mean_size": 7.5}}}, {"quantity": "the electron barrier at the top electrode, with the polarisation pointing away from it, with HSE06's band edges, in eV", "methods_and_checks": ["Each is a shorted, periodic stack at 0 K, relaxed in r²SCAN+rVV10 in VASP from one domain, with interfaces that the learned potential PET-MAD proposed. The other methods are single points on that structure. The electrodes are strained onto the film, by amounts and in cells that can differ between members. An alloy is one ordered arrangement. A stack with an electrode of pure Fe, Co or Ni has collinear spin, and any other has no spin, even if it's magnetic. A barrier is the distance from the Fermi level to the film's band edge, extrapolated to its outermost cations along the straight line of the electrostatic potential at its middle's atoms, whose slope is the field. In a polar (001) fluorite that line is fitted with a tail from each face, which falls to 31% a plane, so its field is the one that the middle would have without the faces' distortions. The values with HSE06's edges are r²SCAN+rVV10's, moved by HSE06's shift of the edge in the film's bulk, so for one bulk their changes are r²SCAN+rVV10's own. These ideal interfaces miss our marks against measured ones, which are rough, oxidised and full of defects. Our 52 barriers with HSE06's edges are a mean of 0.6 eV (28%) off, counting three that we couldn't calculate as wholly wrong, and their changes between electrodes 0.47 eV (94%), with 71% of signs right. In GaN the Fermi level always came out too near the valence band, by up to 1.2 eV. In our own tests, HSE06 in the whole stack differed from its edges alone by a mean of 0.15 eV, and by up to 0.7 (25%). An electrode twice as thick moved two stacks' barriers by up to 0.07 eV (3%), and Quantum ESPRESSO matched VASP's PBEsol barriers to a mean of 0.01 eV (under 1%). Faces of nearly the same energy can have very different barriers, and the search can miss a lower one. Between HfO₂, Hf₀.₅Zr₀.₅O₂ and ZrO₂ on one electrode, beyond the usual shift between those films, 30% of the barriers differed by over 0.25 eV (14% of their mean), and the worst by 2.5 eV, which can reverse the change on switching. So such a difference may come from the face that was found, and not from the film or electrode."], "members": [{"member": "Pt(001)", "note": "Its cell has 15 Å², with an electrode strained by up to 2%.", "HSE06's edges on r²SCAN+rVV10's line-up": 0.92}, {"member": "RuO₂-ended SrRuO₃(001)", "note": "Its cell has 15 Å², with an electrode strained by up to 2%. It has doubts on the k-mesh, spin and carriers that may spill into the film in r²SCAN+rVV10.", "HSE06's edges on r²SCAN+rVV10's line-up": 1.73}]}, {"quantity": "the electron barrier at the top electrode, with the polarisation pointing away from it, in eV", "methods_and_checks": ["Each is a shorted, periodic stack at 0 K, relaxed in r²SCAN+rVV10 in VASP from one domain, with interfaces that the learned potential PET-MAD proposed. The other methods are single points on that structure. The electrodes are strained onto the film, by amounts and in cells that can differ between members. An alloy is one ordered arrangement. A stack with an electrode of pure Fe, Co or Ni has collinear spin, and any other has no spin, even if it's magnetic. A barrier is the distance from the Fermi level to the film's band edge, extrapolated to its outermost cations along the straight line of the electrostatic potential at its middle's atoms, whose slope is the field. In a polar (001) fluorite that line is fitted with a tail from each face, which falls to 31% a plane, so its field is the one that the middle would have without the faces' distortions. These ideal interfaces miss our marks against measured ones, which are rough, oxidised and full of defects. Our 52 barriers with HSE06's edges are a mean of 0.6 eV (28%) off, counting three that we couldn't calculate as wholly wrong, and their changes between electrodes 0.47 eV (94%), with 71% of signs right. In GaN the Fermi level always came out too near the valence band, by up to 1.2 eV. In our own tests, HSE06 in the whole stack differed from its edges alone by a mean of 0.15 eV, and by up to 0.7 (25%). An electrode twice as thick moved two stacks' barriers by up to 0.07 eV (3%), and Quantum ESPRESSO matched VASP's PBEsol barriers to a mean of 0.01 eV (under 1%). Faces of nearly the same energy can have very different barriers, and the search can miss a lower one. Between HfO₂, Hf₀.₅Zr₀.₅O₂ and ZrO₂ on one electrode, beyond the usual shift between those films, 30% of the barriers differed by over 0.25 eV (14% of their mean), and the worst by 2.5 eV, which can reverse the change on switching. So such a difference may come from the face that was found, and not from the film or electrode."], "members": [{"member": "Pt(001)", "note": "Its cell has 15 Å², with an electrode strained by up to 2%.", "r²SCAN+rVV10": 0.51, "PBEsol": 0.36, "LDA": 0.3, "RPBE": 0.4, "TASK": 0.67}, {"member": "RuO₂-ended SrRuO₃(001)", "note": "Its cell has 15 Å², with an electrode strained by up to 2%. It has doubts on the k-mesh, spin and carriers that may spill into the film in r²SCAN+rVV10.", "r²SCAN+rVV10": 1.32, "PBEsol": 0.96, "LDA": 0.91, "RPBE": 1.06, "TASK": 1.54}], "agreement": {"margin": 0.05, "all methods": {"on_each_member's_sign": {"agree": 2, "disagree": 0}, "on_each_pair's_order": {"agree": 1, "disagree": 0}}, "PBEsol against r²SCAN+rVV10": {"on_each_member's_sign": {"agree": 2, "disagree": 0}, "on_each_pair's_order": {"agree": 1, "disagree": 0}, "mean_difference": -0.255, "mean_absolute_difference_as_percent_of_the_mean_size": 27.9, "mean_absolute_difference_in_changes_between_members_as_percent_of_their_mean_size": 25.9}, "LDA against r²SCAN+rVV10": {"on_each_member's_sign": {"agree": 2, "disagree": 0}, "on_each_pair's_order": {"agree": 1, "disagree": 0}, "mean_difference": -0.31, "mean_absolute_difference_as_percent_of_the_mean_size": 33.9, "mean_absolute_difference_in_changes_between_members_as_percent_of_their_mean_size": 24.7}, "RPBE against r²SCAN+rVV10": {"on_each_member's_sign": {"agree": 2, "disagree": 0}, "on_each_pair's_order": {"agree": 1, "disagree": 0}, "mean_difference": -0.185, "mean_absolute_difference_as_percent_of_the_mean_size": 20.2, "mean_absolute_difference_in_changes_between_members_as_percent_of_their_mean_size": 18.5}, "TASK against r²SCAN+rVV10": {"on_each_member's_sign": {"agree": 2, "disagree": 0}, "on_each_pair's_order": {"agree": 1, "disagree": 0}, "mean_difference": 0.19, "mean_absolute_difference_as_percent_of_the_mean_size": 20.8, "mean_absolute_difference_in_changes_between_members_as_percent_of_their_mean_size": 7.4}}}, {"quantity": "the upward polarisation in the film's middle, as a share of the bulk's at the same strain, after relaxing from the upward state", "methods_and_checks": ["Each is a shorted, periodic stack at 0 K, relaxed in r²SCAN+rVV10 in VASP from one domain, with interfaces that the learned potential PET-MAD proposed. The other methods are single points on that structure. The electrodes are strained onto the film, by amounts and in cells that can differ between members. An alloy is one ordered arrangement. A stack with an electrode of pure Fe, Co or Ni has collinear spin, and any other has no spin, even if it's magnetic. The barriers' changes on switching also miss our mark. Eight are a mean of 0.7 eV (130%) from measured ones, which is worse than guessing no change. SrRuO₃'s screening length on BaTiO₃ is 2.1 and 3.4 times two measured ones. An electrode twice as thick moved two stacks' changes by 0.05 eV (14 and 10%). Faces of nearly the same energy can have very different barriers, and the search can miss a lower one. Between HfO₂, Hf₀.₅Zr₀.₅O₂ and ZrO₂ on one electrode, beyond the usual shift between those films, 30% of the barriers differed by over 0.25 eV (14% of their mean), and the worst by 2.5 eV, which can reverse the change on switching. So such a difference may come from the face that was found, and not from the film or electrode."], "members": [{"member": "Pt(001)", "note": "Its cell has 15 Å², with an electrode strained by up to 2%.", "r²SCAN+rVV10": 1.04}, {"member": "RuO₂-ended SrRuO₃(001)", "note": "Its cell has 15 Å², with an electrode strained by up to 2%. It has doubts on the k-mesh, spin and carriers that may spill into the film in r²SCAN+rVV10.", "r²SCAN+rVV10": 0.82}]}, {"quantity": "the top electrode's electron barrier with the polarisation pointing away from it, less that with it pointing towards it, in eV", "methods_and_checks": ["Each is a shorted, periodic stack at 0 K, relaxed in r²SCAN+rVV10 in VASP from one domain, with interfaces that the learned potential PET-MAD proposed. The other methods are single points on that structure. The electrodes are strained onto the film, by amounts and in cells that can differ between members. An alloy is one ordered arrangement. A stack with an electrode of pure Fe, Co or Ni has collinear spin, and any other has no spin, even if it's magnetic. A barrier is the distance from the Fermi level to the film's band edge, extrapolated to its outermost cations along the straight line of the electrostatic potential at its middle's atoms, whose slope is the field. In a polar (001) fluorite that line is fitted with a tail from each face, which falls to 31% a plane, so its field is the one that the middle would have without the faces' distortions. A cubic electrode on a perovskite starts from one registry in both polarities, and otherwise each polarity has its own lowest interfaces. A change in their bonding can outweigh the imperfect screening, and reverse the sign. The barriers' changes on switching also miss our mark. Eight are a mean of 0.7 eV (130%) from measured ones, which is worse than guessing no change. SrRuO₃'s screening length on BaTiO₃ is 2.1 and 3.4 times two measured ones. An electrode twice as thick moved two stacks' changes by 0.05 eV (14 and 10%). Faces of nearly the same energy can have very different barriers, and the search can miss a lower one. Between HfO₂, Hf₀.₅Zr₀.₅O₂ and ZrO₂ on one electrode, beyond the usual shift between those films, 30% of the barriers differed by over 0.25 eV (14% of their mean), and the worst by 2.5 eV, which can reverse the change on switching. So such a difference may come from the face that was found, and not from the film or electrode."], "members": [{"member": "Pt(001)", "note": "Its cell has 15 Å², with an electrode strained by up to 2%.", "r²SCAN+rVV10": -0.3, "PBEsol": -0.29, "LDA": -0.25, "RPBE": -0.26, "TASK": -0.29}, {"member": "RuO₂-ended SrRuO₃(001)", "note": "Its cell has 15 Å², with an electrode strained by up to 2%. It has doubts on the k-mesh, spin and carriers that may spill into the film in r²SCAN+rVV10.", "r²SCAN+rVV10": 1.44, "PBEsol": 1.24, "LDA": 1.22, "RPBE": 1.3, "TASK": 1.58}], "agreement": {"margin": 0.05, "all methods": {"on_each_member's_sign": {"agree": 2, "disagree": 0}, "on_each_pair's_order": {"agree": 1, "disagree": 0}}, "PBEsol against r²SCAN+rVV10": {"on_each_member's_sign": {"agree": 2, "disagree": 0}, "on_each_pair's_order": {"agree": 1, "disagree": 0}, "mean_difference": -0.095, "mean_absolute_difference_as_percent_of_the_mean_size": 12.1, "mean_absolute_difference_in_changes_between_members_as_percent_of_their_mean_size": 12.1}, "LDA against r²SCAN+rVV10": {"on_each_member's_sign": {"agree": 2, "disagree": 0}, "on_each_pair's_order": {"agree": 1, "disagree": 0}, "mean_difference": -0.085, "mean_absolute_difference_as_percent_of_the_mean_size": 15.5, "mean_absolute_difference_in_changes_between_members_as_percent_of_their_mean_size": 15.5}, "RPBE against r²SCAN+rVV10": {"on_each_member's_sign": {"agree": 2, "disagree": 0}, "on_each_pair's_order": {"agree": 1, "disagree": 0}, "mean_difference": -0.05, "mean_absolute_difference_as_percent_of_the_mean_size": 10.3, "mean_absolute_difference_in_changes_between_members_as_percent_of_their_mean_size": 10.3}, "TASK against r²SCAN+rVV10": {"on_each_member's_sign": {"agree": 2, "disagree": 0}, "on_each_pair's_order": {"agree": 1, "disagree": 0}, "mean_difference": 0.075, "mean_absolute_difference_as_percent_of_the_mean_size": 8.6, "mean_absolute_difference_in_changes_between_members_as_percent_of_their_mean_size": 7.5}}}, {"quantity": "the top electrode's effective screening length, in Å", "methods_and_checks": ["Each is a shorted, periodic stack at 0 K, relaxed in r²SCAN+rVV10 in VASP from one domain, with interfaces that the learned potential PET-MAD proposed. The other methods are single points on that structure. The electrodes are strained onto the film, by amounts and in cells that can differ between members. An alloy is one ordered arrangement. A stack with an electrode of pure Fe, Co or Ni has collinear spin, and any other has no spin, even if it's magnetic. A barrier is the distance from the Fermi level to the film's band edge, extrapolated to its outermost cations along the straight line of the electrostatic potential at its middle's atoms, whose slope is the field. In a polar (001) fluorite that line is fitted with a tail from each face, which falls to 31% a plane, so its field is the one that the middle would have without the faces' distortions. The effective screening length is ε₀ times the barrier's change on switching, over the displacement field's. A cubic electrode on a perovskite starts from one registry in both polarities, and otherwise each polarity has its own lowest interfaces. A change in their bonding can outweigh the imperfect screening, and reverse the sign. The barriers' changes on switching also miss our mark. Eight are a mean of 0.7 eV (130%) from measured ones, which is worse than guessing no change. SrRuO₃'s screening length on BaTiO₃ is 2.1 and 3.4 times two measured ones. An electrode twice as thick moved two stacks' changes by 0.05 eV (14 and 10%). Faces of nearly the same energy can have very different barriers, and the search can miss a lower one. Between HfO₂, Hf₀.₅Zr₀.₅O₂ and ZrO₂ on one electrode, beyond the usual shift between those films, 30% of the barriers differed by over 0.25 eV (14% of their mean), and the worst by 2.5 eV, which can reverse the change on switching. So such a difference may come from the face that was found, and not from the film or electrode."], "members": [{"member": "Pt(001)", "note": "Its cell has 15 Å², with an electrode strained by up to 2%.", "r²SCAN+rVV10": -0.024}, {"member": "RuO₂-ended SrRuO₃(001)", "note": "Its cell has 15 Å², with an electrode strained by up to 2%. It has doubts on the k-mesh, spin and carriers that may spill into the film in r²SCAN+rVV10.", "r²SCAN+rVV10": 0.156}]}, {"quantity": "the field along the polarisation, in MV/cm", "methods_and_checks": ["Each is a shorted, periodic stack at 0 K, relaxed in r²SCAN+rVV10 in VASP from one domain, with interfaces that the learned potential PET-MAD proposed. The other methods are single points on that structure. The electrodes are strained onto the film, by amounts and in cells that can differ between members. An alloy is one ordered arrangement. A stack with an electrode of pure Fe, Co or Ni has collinear spin, and any other has no spin, even if it's magnetic. A barrier is the distance from the Fermi level to the film's band edge, extrapolated to its outermost cations along the straight line of the electrostatic potential at its middle's atoms, whose slope is the field. In a polar (001) fluorite that line is fitted with a tail from each face, which falls to 31% a plane, so its field is the one that the middle would have without the faces' distortions. A cubic electrode on a perovskite starts from one registry in both polarities, and otherwise each polarity has its own lowest interfaces. A change in their bonding can outweigh the imperfect screening, and reverse the sign. The barriers' changes on switching also miss our mark. Eight are a mean of 0.7 eV (130%) from measured ones, which is worse than guessing no change. SrRuO₃'s screening length on BaTiO₃ is 2.1 and 3.4 times two measured ones. An electrode twice as thick moved two stacks' changes by 0.05 eV (14 and 10%). Faces of nearly the same energy can have very different barriers, and the search can miss a lower one. Between HfO₂, Hf₀.₅Zr₀.₅O₂ and ZrO₂ on one electrode, beyond the usual shift between those films, 30% of the barriers differed by over 0.25 eV (14% of their mean), and the worst by 2.5 eV, which can reverse the change on switching. So such a difference may come from the face that was found, and not from the film or electrode."], "members": [{"member": "Pt(001)", "note": "Its cell has 15 Å², with an electrode strained by up to 2%.", "r²SCAN+rVV10": 0.88, "PBEsol": 0.85, "LDA": 0.73, "RPBE": 0.77, "TASK": 0.85}, {"member": "RuO₂-ended SrRuO₃(001)", "note": "Its cell has 15 Å², with an electrode strained by up to 2%. It has doubts on the k-mesh, spin and carriers that may spill into the film in r²SCAN+rVV10.", "r²SCAN+rVV10": -4.27, "PBEsol": -3.69, "LDA": -3.62, "RPBE": -3.86, "TASK": -4.68}], "agreement": {"margin": 0.3, "all methods": {"on_each_member's_sign": {"agree": 2, "disagree": 0}, "on_each_pair's_order": {"agree": 1, "disagree": 0}}, "PBEsol against r²SCAN+rVV10": {"on_each_member's_sign": {"agree": 2, "disagree": 0}, "on_each_pair's_order": {"agree": 1, "disagree": 0}, "mean_difference": 0.275, "mean_absolute_difference_as_percent_of_the_mean_size": 11.8, "mean_absolute_difference_in_changes_between_members_as_percent_of_their_mean_size": 11.8}, "LDA against r²SCAN+rVV10": {"on_each_member's_sign": {"agree": 2, "disagree": 0}, "on_each_pair's_order": {"agree": 1, "disagree": 0}, "mean_difference": 0.25, "mean_absolute_difference_as_percent_of_the_mean_size": 15.5, "mean_absolute_difference_in_changes_between_members_as_percent_of_their_mean_size": 15.5}, "RPBE against r²SCAN+rVV10": {"on_each_member's_sign": {"agree": 2, "disagree": 0}, "on_each_pair's_order": {"agree": 1, "disagree": 0}, "mean_difference": 0.15, "mean_absolute_difference_as_percent_of_the_mean_size": 10.1, "mean_absolute_difference_in_changes_between_members_as_percent_of_their_mean_size": 10.1}, "TASK against r²SCAN+rVV10": {"on_each_member's_sign": {"agree": 2, "disagree": 0}, "on_each_pair's_order": {"agree": 1, "disagree": 0}, "mean_difference": -0.22, "mean_absolute_difference_as_percent_of_the_mean_size": 8.5, "mean_absolute_difference_in_changes_between_members_as_percent_of_their_mean_size": 7.4}}}]}